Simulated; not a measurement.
{"material": "amorphous Ge₃₈Sb₂₈Te₃₄", "family": "selector and phase-change alloys", "design": {"base": "Ge", "second": "Te", "second_percent": 34, "third": "Sb", "third_percent": 28, "fourth": null, "fourth_percent": 0}, "nominal_atomic_percent": {"Ge": 38.0, "Sb": 28.0, "Te": 34.0}, "method": "One cell of this glass, which learned potentials quenched from the melt and DFT then relaxed. One cell's values scatter about the glass's. The melts were cooled under a load, which was chosen to bring six trial glasses near their measured densities. So fast a quench leaves more disorder than a real glass has, and the composition may really crystallise or unmix. VASP then calculated the cells in r²SCAN+rVV10 at one k-point, without spin. A cell counts as relaxed if no force is over 0.15 eV/Å. A learned potential proposes how the ions follow a strain or a field, and directions in which it slides are pinned. That can leave one cell's modulus a fifth too high. The moduli are Voigt's averages, an upper bound. Neighbours are counted within 0.4 Å of the sum of their covalent radii but not across four-membered rings, and their means are over the atoms. The mean bond length averages each kind of bond's median. The formation energy is from the elements' crystals and molecules, whose runs had their own cutoff and k-meshes, with no correction. The electrons' responses are plain r²SCAN's. The spectrum is of independent electrons on a finer mesh, with the empty bands raised by HSE06's shift. Tauc's line is fitted where α is 100,000 to 400,000 per cm. The index is at 1550 nm, from that spectrum alone. The index leaves out the defects' absorption, below the Tauc gap or under 0.25 eV in r²SCAN. A nearly gapless cell's index can be a fifth from the others'.", "check_against_measurements": {"summary": "Against measurements on chalcogenide films and glasses, this method's mean error, and its root-mean-square error in a change, were: density 3% low and 4% (32 cases, and 1 with no value); Young's modulus 14% low and 20% (32 cases); index 7% high and 11% (18 cases); dielectric constant κ 4% high and 24% (8 cases, and 2 with no value); Tauc gap 22% low and 29% (27 cases). Over amorphous materials of all sorts, they were 1% high and 2% for 50 bond lengths, and 1% high and 13% for 53 coordination numbers. Between like materials the Tauc gap did no better than predicting no change. There were too few cases to judge dielectric constant κ. No formation energy or thermal conductivity was compared.", "properties": {"density": {"bar": "met", "least_change_taken_as_resolved": "10%"}, "Young's modulus": {"bar": "missed, with an error in a change of 20%, against a bar of 13% and 44% for predicting no change", "least_change_taken_as_resolved": "22%"}, "refractive index": {"bar": "missed, with an error in a change of 11%, against a bar of 3.5% and 22% for predicting no change", "least_change_taken_as_resolved": "13%"}, "mean bond length": {"bar": "missed, with an error in a change of 2.7% among films, against a bar of 2% and 22% for predicting no change", "least_change_taken_as_resolved": "4%"}, "mean coordination number": {"bar": "missed, with an error in a change of 13% (15% among films), against a bar of 10% and 69% for predicting no change", "least_change_taken_as_resolved": "17%"}}, "failed": {"Tauc gap, between like materials": "an error in a change of 29%, against a bar of 9% and 24% for predicting no change"}}, "atoms_in_the_cell": {"Ge": 38, "Sb": 28, "Te": 34}, "density_g_per_cm3": 5.665, "youngs_modulus_gpa": 32.609, "mean_coordination": 3.1, "mean_bond_length_angstrom": 2.711, "formation_energy_ev_per_atom": 0.087, "bulk_modulus_gpa": 24.958, "shear_modulus_gpa": 12.716, "failures": [], "structure_from_the_learned_potential": {"cubic_cell_side_angstrom": 14.445, "positions_angstrom": {"Ge": [[1.226, 9.74, 11.358], [0.829, 13.859, 5.524], [0.831, 7.459, 10.428], [12.817, 1.834, 7.984], [12.707, 0.36, 0.068], [2.899, 8.818, 0.493], [11.59, 13.206, 5.663], [5.059, 0.161, 0.837], [1.503, 13.759, 9.664], [13.747, 13.652, 10.768], [14.12, 3.155, 11.643], [13.731, 11.993, 5.489], [12.016, 10.721, 8.865], [13.184, 13.363, 2.115], [1.57, 7.052, 8.15], [10.909, 12.738, 8.03], [10.947, 13.114, 3.241], [11.032, 11.632, 12.697], [10.43, 4.101, 10.602], [12.183, 7.816, 6.44], [0.956, 8.65, 4.558], [14.145, 0.833, 12.578], [12.26, 2.425, 1.378], [14.116, 10.751, 7.56], [14.086, 5.023, 13.265], [10.739, 14.003, 13.302], [0.072, 8.501, 6.832], [11.932, 0.04, 9.365], [7.561, 6.41, 9.605], [4.721, 6.959, 3.523], [13.312, 5.837, 2.092], [1.991, 0.265, 13.189], [12.23, 6.483, 14.182], [4.987, 4.706, 4.7], [4.076, 3.394, 14.1], [0.139, 6.326, 4.2], [8.557, 13.424, 8.172], [4.054, 3.883, 8.54]], "Sb": [[2.715, 1.37, 1.01], [2.069, 12.611, 2.309], [7.518, 3.041, 7.479], [1.54, 4.443, 7.578], [8.162, 9.072, 13.097], [10.251, 1.177, 11.105], [6.369, 8.32, 1.846], [3.512, 10.634, 12.633], [3.836, 1.516, 4.458], [6.322, 1.031, 3.037], [9.192, 10.36, 6.2], [9.329, 11.374, 1.995], [7.318, 5.469, 13.18], [4.751, 7.079, 14.071], [9.387, 6.647, 4.635], [14.288, 10.874, 3.092], [8.649, 13.784, 0.482], [5.812, 12.015, 0.661], [11.787, 1.427, 5.475], [10.423, 8.642, 8.297], [13.19, 11.081, 11.224], [1.936, 6.11, 12.435], [12.788, 5.285, 5.98], [3.989, 8.151, 7.972], [8.369, 3.869, 0.918], [3.642, 0.391, 11.048], [12.912, 4.143, 9.476], [3.953, 10.48, 2.259]], "Te": [[1.305, 12.263, 13.809], [7.313, 8.534, 5.256], [9.494, 6.72, 11.89], [4.746, 1.633, 7.177], [6.602, 12.471, 3.405], [5.515, 3.87, 1.934], [1.94, 4.491, 4.752], [11.505, 4.52, 3.543], [9.572, 5.075, 8.193], [8.708, 0.757, 6.233], [7.753, 4.049, 4.803], [6.961, 11.5, 7.626], [7.73, 0.299, 10.26], [11.463, 10.244, 0.371], [4.965, 12.345, 10.968], [6.0, 1.576, 13.295], [9.811, 0.961, 2.555], [3.598, 8.867, 5.177], [0.936, 1.026, 7.653], [0.513, 8.628, 13.848], [2.226, 3.486, 11.041], [6.408, 4.237, 10.834], [14.2, 1.03, 3.699], [12.725, 7.344, 10.739], [5.512, 5.848, 7.309], [0.301, 3.777, 1.076], [11.054, 3.944, 13.945], [8.819, 6.648, 1.788], [1.974, 11.371, 8.655], [11.535, 8.84, 4.107], [8.94, 11.002, 11.273], [2.66, 6.543, 1.948], [5.737, 8.59, 11.698], [3.312, 13.184, 5.084]]}}, "structure_relaxed_by_dft": {"cubic_cell_side_angstrom": 14.55, "positions_angstrom": {"Ge": [[1.292, 9.783, 11.472], [0.893, 14.063, 5.538], [0.944, 7.495, 10.557], [12.885, 1.933, 8.047], [12.847, 0.426, 0.082], [3.004, 8.822, 0.449], [11.724, 13.302, 5.71], [5.01, 0.187, 0.939], [1.555, 13.916, 9.709], [13.87, 13.763, 10.781], [14.108, 3.15, 11.684], [13.904, 12.165, 5.571], [12.126, 10.857, 8.909], [13.539, 13.706, 2.158], [1.57, 7.198, 8.209], [11.027, 12.894, 8.096], [11.233, 13.057, 3.226], [11.249, 11.579, 12.906], [10.259, 4.017, 10.305], [12.258, 7.904, 6.521], [0.959, 8.69, 4.701], [14.213, 0.829, 12.626], [12.37, 2.452, 1.426], [14.256, 10.926, 7.646], [14.272, 5.025, 13.335], [10.956, 13.935, 13.476], [0.031, 8.655, 6.948], [12.015, 0.113, 9.448], [7.655, 6.493, 9.532], [4.693, 7.017, 3.558], [13.316, 5.951, 2.094], [1.949, 0.254, 13.33], [12.298, 6.448, 14.082], [4.972, 4.754, 4.752], [3.939, 3.357, 14.314], [0.09, 6.417, 4.192], [8.64, 13.457, 8.293], [3.951, 4.057, 8.619]], "Sb": [[2.611, 1.298, 1.113], [1.596, 12.583, 2.154], [7.552, 2.948, 7.483], [1.409, 4.609, 7.579], [8.217, 9.314, 13.567], [10.411, 1.129, 11.373], [6.284, 8.564, 1.934], [3.623, 10.645, 12.684], [3.897, 1.595, 4.566], [6.372, 1.143, 3.063], [9.218, 10.464, 6.231], [9.492, 11.256, 2.035], [7.53, 5.632, 13.16], [4.941, 7.159, 14.201], [9.431, 6.585, 4.537], [14.235, 10.643, 3.354], [8.811, 13.65, 0.459], [5.903, 12.201, 0.774], [11.81, 1.422, 5.561], [10.498, 8.812, 8.336], [13.335, 11.173, 11.271], [2.081, 6.002, 12.498], [12.96, 5.387, 6.133], [3.993, 8.269, 7.963], [8.533, 3.943, 0.802], [3.712, 0.451, 11.257], [12.911, 4.284, 9.581], [4.021, 10.542, 2.216]], "Te": [[1.142, 12.326, 13.835], [7.408, 8.565, 5.278], [9.73, 6.429, 11.568], [4.657, 1.715, 7.356], [6.639, 12.611, 3.491], [5.554, 3.926, 1.915], [1.972, 4.692, 4.783], [11.693, 4.519, 3.741], [9.571, 5.104, 7.921], [8.669, 0.606, 6.259], [7.659, 3.966, 4.788], [7.073, 11.453, 7.865], [7.916, 0.308, 10.368], [11.379, 9.909, 0.354], [4.985, 12.455, 11.063], [5.871, 1.556, 13.408], [9.933, 0.79, 2.471], [3.589, 9.044, 5.191], [0.924, 1.123, 7.711], [0.596, 8.629, 13.916], [2.124, 3.449, 11.011], [6.32, 4.444, 10.86], [14.259, 1.247, 3.858], [12.945, 7.391, 10.937], [5.497, 5.968, 7.29], [0.282, 3.888, 1.125], [11.169, 3.853, 13.987], [8.948, 6.638, 1.685], [2.039, 11.531, 8.663], [11.541, 8.752, 4.117], [9.111, 11.047, 11.538], [2.624, 6.618, 1.952], [5.921, 8.744, 11.894], [3.347, 13.366, 4.901]]}}, "run_times": ["melt and quench on a learned NEP in LAMMPS, and an anneal on PET-MAD-S 1.6, 6 runs (100 atoms): 1,028 to 1,397 s each on 4 vCPUs (AMD EPYC).", "r²SCAN+rVV10 relaxation in VASP, 6 runs (100 atoms): 486 to 1,514 s each on 16 vCPUs (AMD EPYC, Intel Xeon).", "r²SCAN response to a field in VASP, with no result, 2 runs: 59 to 92 s each on 16 vCPUs (AMD EPYC, Intel Xeon).", "r²SCAN+rVV10 elastic constants in VASP, 6 runs (100 atoms): 968 to 1,701 s each on 16 vCPUs (AMD EPYC, Intel Xeon).", "HSE06 levels in VASP, 4 runs (100 atoms): 145 to 308 s each on 16 vCPUs (AMD EPYC, Intel Xeon).", "r²SCAN optical spectrum in VASP, 4 runs (100 atoms): 340 to 640 s each on 16 vCPUs (AMD EPYC, Intel Xeon).", "r²SCAN response to a field in VASP, 2 runs (100 atoms): 3,025 to 3,151 s each on 16 vCPUs (AMD EPYC).", "r²SCAN+rVV10 force constants in VASP, 2 runs (100 atoms): 518 to 529 s each on 16 vCPUs (AMD EPYC)."]}